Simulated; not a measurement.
{"formula": "HgP2", "space_group": "Pna2_1", "property": "point defect", "of": {"defect": "N on P's site", "site": ["P", "4a", 0.0082, 0.7289, 0.1547]}, "method": {"name": "r²SCAN supercell at one k-point, searched from several starting structures in PBEsol, corrected for its size, and set against HSE06's band edges", "program": "VASP 6.6.1, with our DFT code for the band edges and the permittivity, and pydefect 0.10.1 for the correction", "known_error": "This sort of defect wasn't checked systematically, but donors' levels deeper than 0.1 eV were 0.4 eV from measured ones on average, and anion vacancies' 0.6 eV; formation energies were 0.5 eV off for Schottky and Frenkel pairs, nearly all in halides, and a like calculation of neutral oxygen vacancies was 0.8 eV off."}, "notes": ["N₂ is taken as no richer than at 1000 K and 1 bar, and all else is at 0 K.", "The remaining notes are on the crystal's structure and ground state.", "The gap in r²SCAN is typically 20 to 30% too narrow, by our tests."], "caution": "Some of these results are doubtful; see the notes after them.", "values": {"host_band_gap_eV": 1.92, "stable_charges": [0], "further_charges_may_be_stable": true, "transition_levels": [], "formation_energy_with_fermi_level_at_valence_band_top_eV": {"+2": 2.36, "+1": 2.03, "0": 1.87}, "formation_energy_with_fermi_level_in_mid_gap_eV": 1.87, "growth_for_these_energies": {"favours_the_defect": "most", "chemical_potentials_from_elements_at_0_K_eV": {"N": -1.03, "P": -0.01}, "in_equilibrium_with": ["elemental Hg", "N₂ gas at 1000 K and 1 bar"]}}, "structure": {"cell": {"a": 9.863, "b": 5.447, "c": 5.154}, "sites": [["Hg", "4a", 0.1582, 0.1092, 0], ["P", "4a", 0.0082, 0.7289, 0.1547], ["P", "4a", 0.1195, 0.437, 0.3492]], "relaxed_in": "r²SCAN", "starting_structure": "a calculated one from the Open Quantum Materials Database"}, "ground_state": {"method": "r²SCAN", "program": "our DFT code", "energy_above_hull_meV_per_atom": 0, "magnetic_order": "none"}, "notes_on_the_results": {"notes": ["Charges from +2 to −2 were calculated, in a supercell of 48 atoms whose images lie 10.9 Å apart. There, at one mean-value k-point, away from Γ, VASP relaxed 18 defect structures with PBEsol, and then, with r²SCAN, the best at each charge that the defect held. A relaxation stops, often at its first step in the second functional, once it is predicted to gain under 4 meV more in the first or 8 meV in the second, and that gain is counted. One that runs out of steps may have up to 50 meV left. The size correction (after Kumagai and Oba) uses a static permittivity of 14.2 to 16.3 by axis. Of two sites it is on the one that is lowest at a charge of 0, by 0.30 eV in PBEsol. Its other charges were started only there, and on another site its levels may differ.", "Aligned by the mean electrostatic potential, HSE06's valence-band top lies 0.25 eV below r²SCAN's, and its conduction-band bottom 0.20 eV above r²SCAN's, whose gap is 1.46 eV with the supercell's settings. These values leave out spin–orbit coupling, which widens the ground state's gap by 0.02 eV. Unless it is said below, a deep level stays put while those edges move, so its depth changes by that edge's shift.", "No positive state was found to be stable in the gap (though the crossing (+1/0) lies only 0.16 eV inside the valence band).", "At a charge of 0, it has 2 P at 1.68 Å, where P had 2 P at 2.18 to 2.21 Å and 1 Hg at 2.58 Å (of which 1 Hg is now 3.03 Å away), and lies 0.3 Å off the site. At a charge of −2, it has 2 P at 1.68 Å and 1 Hg at 2.74 Å, where P had 2 P at 2.18 to 2.21 Å and 1 Hg at 2.58 Å, and lies 0.7 Å off the site.", "At a charge of +2 it or the atoms near it can rearrange, but the best such structure that was found misses being stable by 0.49 eV where it comes nearest: it has 3 P at 1.77 to 1.84 Å, where P had 2 P at 2.18 to 2.21 Å and 1 Hg at 2.58 Å (of which 1 Hg is now 3.14 Å away), and lies 0.9 Å off the site, and one P atom has moved 1.1 Å towards the defect's site.", "The energy at a charge of −2 turns on whether one of its orbitals shifts with a band edge from r²SCAN to HSE06, so neither that nor its levels are settled. Whether a charge more negative than 0 is stable isn't known, since that turns on an energy that this method can't give.", "These numbers aren't settled, and are only for information. With the Fermi level at the valence-band top, the formation energy came out at 5.43 eV at a charge of −2. Counted from the valence-band top, the runs put the level (0/−2) at 1.78 eV.", "At a charge of +1, where it isn't stable, the last carriers may be the band's own, which only so small a cell holds near the defect. An electron that might trap itself beside it wasn't sought. Only the nearest neighbours are listed, so longer bonds may be left out."]}, "run_times": {"this_property": ["Our DFT code, r²SCAN single point (12 atoms, 36 k-points): 10 s on 4 vCPUs (AMD EPYC).", "Our DFT code, HSE06 single point with band energies (12 atoms, 64 k-points, bands at 4 k-points): 1.9 min on 16 vCPUs (AMD EPYC).", "Our DFT code, r²SCAN single point with band energies (12 atoms, 64 k-points, bands at 4 k-points): 13 s on 4 vCPUs (AMD EPYC).", "Our DFT code, r²SCAN DFPT Γ-point phonons, permittivity and Born charges with their ground state (12 atoms, 72 k-points, 196-point k-mesh for the density and further k-points of its own for the field's response): 87 s on 16 vCPUs (AMD EPYC).", "pydefect, finite-size charge corrections, 18 runs: 2 to 4 s each on 4 vCPUs (AMD EPYC), summing to 49 s.", "Its runs, timed or not, include those on the perfect crystal, and any on an element, but not those behind its hull of competing phases."]}}